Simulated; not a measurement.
{"formula": "RbKPuBr6", "space_group": "P-31c", "property": "magnetic ground state among collinear orders", "method": {"name": "r²SCAN+rVV10", "program": "dft", "known_error": "On compounds of Ce, Yb and the actinides in our tests, it told rightly whether a magnet has a net moment or is an antiferromagnet in 29 of 41, and gave moments to 30 of 43 that have no magnetic order."}, "notes": ["The moments are spins alone, and a site's is that within a sphere whose radius is about 0.4 of its atom's shortest bond.", "The values with spin–orbit coupling rest on a further run, with no atom moved and the spins started along c. All the others leave it out. A small change in an actinide's spin doesn't show that the coupling matters little.", "A partly filled 5f shell has several states in r²SCAN, and a calculation can end in one that is up to 0.1 eV per atom above the lowest, with another gap and another ranking of the magnetic orders.", "The moments on plutonium are the spins alone, without the orbital moment, which opposes the spin and is usually as large or larger. The real moments on plutonium, and their order, may be quite different, or they may vanish.", "r²SCAN puts the filled 5f levels of plutonium too high and the empty ones too low, so the real gap may be much wider than r²SCAN's, as it was by 1.5 to 2 eV in our tests of three dioxides."], "caution": "Some of these results are doubtful; see the notes after them.", "values": {"magnetic_order": "ferromagnetic", "kind_of_order_is_decided_in_this_method": false, "net_moment_μB_per_formula_unit": 4.0, "magnetisation_T": 0.13, "site_moments_μB": {"Pu": 4.0, "Br": -0.03}, "with_spin_orbit": {"sizes_of_spin_moments_μB": {"Pu": 3.81}, "net_spin_moment_μB_per_formula_unit": 3.86}, "without_it_on_the_same_k_points": {"sizes_of_spin_moments_μB": {"Pu": 4.0}, "net_spin_moment_μB_per_formula_unit": 4.0}, "list_of_orders_from_another_structure_or_filling": [{"order": "spins opposed in 1/3 of the Pu–Pu pairs at 7.90 Å", "energy_meV_per_magnetic_atom": -209}, {"order": "spins opposed in all of the Pu–Pu pairs at 7.90 Å", "energy_meV_per_magnetic_atom": -0.4}, {"order": "parallel spins", "energy_meV_per_magnetic_atom": 0}]}, "structure": {"cell": {"a": 8.042, "c": 12.793}, "sites": [["Rb", "2b", 0, 0, 0], ["K", "2c", "1/3", "2/3", 0.25], ["Pu", "2d", "2/3", "1/3", 0.25], ["Br", "12i", 0.0467, 0.3898, 0.627]], "relaxed_in": "r²SCAN+rVV10", "starting_structure": "a calculated one from the Alexandria database"}, "ground_state": {"method": "r²SCAN+rVV10", "program": "dft", "energy_above_hull_meV_per_atom": 49}, "notes_on_the_results": {"notes": ["By their coarse meshes of k-points, the list's energies can be several meV off.", "The runs in the list of orders had another structure, spin state or filling of the orbitals than the ground state, so their energies don't measure the coupling of its spins.", "The magnetic order is undecided, since the lowest states are too close to rank with confidence. One of them has opposed spins and no net moment, and the values are for another.", "This is the lowest state found from 13 collinear starts. The list's distances and energies, per Pu, are from rougher runs with fewer k-points, on one structure close to the final one. With the two compared states relaxed and with the full k-points, the best other state lies within 0.1 meV per Pu of it.", "Parallel spins gain 138 meV per Pu by a distortion that changes the crystal's symmetry, to which an opposed order led, and the comparison allows for that. Much of that gain may come from another filling of the f orbitals, and not from the atoms' moves.", "A distortion to a lower symmetry strains the crystal by up to 1.2% and shifts atoms by up to 0.04 Å, which is averaged out in the structure that is given."]}}